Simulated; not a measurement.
{"formula": "LiZnIn2Br5", "space_group": "Cmc2_1", "property": "relaxed structure and formation energy", "method": {"name": "r²SCAN+rVV10", "program": "dft"}, "notes": ["A learned potential took the relaxation's first steps, and DFT finished it. No distortion of lower symmetry was looked for, except any that an order of spins or orbitals brings, so the crystal may be unstable against one.", "The hull is built from a list of measured and predicted phases of these elements, in the same method. Most of those were relaxed by a learned potential and then loosely by DFT, which in a few left the potential's cell as it was.", "A label such as In1 counts that element's sites, in the structure's order.", "The formation energy is relative to bcc Li, hcp Zn, fcc In and solid Br₂.", "Our list of phases has no other structure of this formula, so none was compared.", "The gap of a halide in r²SCAN+rVV10 is typically 25 to 35% too narrow, by our tests."], "values": {"formation_energy_eV_per_atom": -1.035, "energy_above_hull_meV_per_atom": 18, "cohesive_energy_eV_per_atom": 2.81, "band_gap_eV": 1.81, "gap_is_direct": false, "least_direct_gap_eV": 2.02, "density_g_per_cm3": 4.5, "volume_Å3_per_atom": 28.74, "magnetic_order": "none", "dimensions_of_bonding": 3, "is_polar": true, "nearest_neighbours_Å": {"Zn–Br": 2.37, "Li–Br": 2.59, "In–Br": 3.06}, "neighbours": {"Li": "6 Br (5 at 2.59 to 2.81 and 1 at 3.33 Å) [LiBr₆ octahedron, uneven bonds, angles 79 to 98°]", "Zn": "4 Br (1 at 2.37, 1 at 2.41 and 2 at 2.47 Å) [ZnBr₄ tetrahedron, angles 107 to 113°]", "In1": "7 Br (2 at 3.25, 4 at 3.27 and 1 at 3.47 Å)", "In2": "7 Br (3 at 3.06 to 3.08 and 4 at 3.61 to 3.65 Å) [1 more Br at 3.86 Å]", "Br1": "2 Zn at 2.47 Å (107° apart) and 1 Li at 3.33 Å", "Br2": "2 Li at 2.65 Å (97° apart) and 3 In (1 at 3.08 and 2 at 3.27 Å)", "Br3": "1 Zn at 2.41 Å, 2 Li at 2.81 Å and 3 In (1 at 3.47 and 2 at 3.65 Å)", "Br4": "1 Li at 2.59 Å and 4 In (2 at 3.06 and 2 at 3.27 Å)", "Br5": "1 Zn at 2.37 Å and 4 In (2 at 3.25 and 2 at 3.61 Å)"}, "shortest_distances_of_other_pairs_Å": {"Li–Zn": 3.79, "Li–Li": 3.97, "Zn–Zn": 3.97, "In–In": 3.97}, "lowest_mixture_of_other_formulas": [{"formula": "InBr", "space_group": "Cmcm", "share_of_atoms": 0.444, "formation_energy_eV_per_atom": -0.741, "structure_is_from": "the Materials Project"}, {"formula": "Li2ZnBr4", "space_group": "Pnma", "share_of_atoms": 0.389, "formation_energy_eV_per_atom": -1.426, "structure_is_from": "the Materials Project"}, {"formula": "ZnBr2", "space_group": "I4_1/acd", "share_of_atoms": 0.167, "formation_energy_eV_per_atom": -1.011, "structure_is_from": "the Materials Project"}], "energy_above_that_mixture_meV_per_atom": 18}, "structure": {"cell": {"a": 3.975, "b": 18.922, "c": 13.757}, "sites": [["Li", "4a", 0, 0.2125, 0], ["Zn", "4a", 0, 0.4403, 0.3954], ["In", "4a", 0, 0.1384, 0.2928], ["In", "4a", 0, 0.1351, 0.6482], ["Br", "4a", 0, 0.0365, 0.9968], ["Br", "4a", 0, 0.2973, 0.6265], ["Br", "4a", 0, 0.3153, 0.3604], ["Br", "4a", 0, 0.3484, 0.9805], ["Br", "4a", 0, 0.4939, 0.7488]], "relaxed_in": "r²SCAN+rVV10", "before_relaxation": {"source": "a calculated one from the Alexandria database", "space_group": "Cmc2_1", "cell": {"a": 4.054, "b": 19.832, "c": 14.02}, "sites": [["Li", "4a", 0, 0.2125, 0], ["Zn", "4a", 0, 0.4374, 0.3949], ["In", "4a", 0, 0.1346, 0.2894], ["In", "4a", 0, 0.1393, 0.6434], ["Br", "4a", 0, 0.0397, 0.9947], ["Br", "4a", 0, 0.296, 0.6275], ["Br", "4a", 0, 0.3169, 0.3619], ["Br", "4a", 0, 0.3428, 0.9759], ["Br", "4a", 0, 0.4971, 0.7512]]}}, "notes_on_the_results": {"notes": ["Through its 6 Br, Li shares edges with 2 Li, 2 Zn and 6 In, and corners with 4 In. Through its 4 Br, Zn shares edges with 2 Li and 2 In, and corners with 2 Zn (Zn–Br–Zn 107°) and 3 In. Through its 7 Br, In1 shares faces with 2 In, edges with 3 Li and 4 In, and corners with 2 Li, 3 Zn and 4 In. Through its 7 Br, In2 shares faces with 2 In, edges with 3 Li, 2 Zn and 4 In, and corners with 2 Li and 4 In.", "No moments survive from a start with parallel spins.", "The band gap is indirect, from the zone-boundary point k = (0, 1, 0) to a point near k = (0.49, 0.22, 0). The least direct gap lies at the zone-boundary point k = (0, 1, 0). Here k is in the reciprocal axes of the conventional cell."], "on_the_method": {"known_error": "On compounds with a large volume per atom in our tests, it missed measured formation enthalpies by 0.06 eV per atom and volumes by 1.7% on average. Its competing phases and elements may have used any of our builds. Put on one zero, their energies agreed within 0.13 meV per atom in nine of ten, but about one magnetic run in fifty ended in another state."}}, "run_times": {"relaxation_and_ground_state": ["The learned potential PET-MAD, first guess at the structure, which DFT may not use (18 atoms): 9 s on 4 vCPUs (AMD EPYC).", "r²SCAN+rVV10 single point (18 atoms, 20 k-points, spin-polarised): 47 s on 4 vCPUs (Intel Xeon).", "r²SCAN+rVV10 relaxation, 2 runs (18 atoms): 12 s (80 k-points, 2 steps) and 31 s (20 k-points, 9 steps) on 16 vCPUs (Intel Xeon).", "r²SCAN+rVV10 single point with band energies, 2 runs (18 atoms, 20 k-points): 23 s (bands at 66 k-points) and 26 s (bands at 41 k-points) on 16 vCPUs (Intel Xeon).", "Together these used 28 vCPU-minutes."]}}